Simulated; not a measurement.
{"series": "Ions by the loss of I from GeIX, in the gas", "what_changes": "the ligand X", "about": "These values are gathered from the members' own records, and the series may have further members that aren't given here. A pair of members is compared in the methods that have both. The methods disagree on it if two put it in opposite orders, each by more than any stated margin, and it's otherwise too close to tell if one is within that margin. Signs are counted likewise. A percentage is null where the mean size is within the margin. Agreement between methods doesn't show that they're right.", "quantities": [{"quantity": "the threshold at 0 K of dissociative attachment, with the electron on what is lost, in eV", "methods_and_checks": ["A threshold is the least energy that an electron has to bring for the parts at rest, with no barrier or resonance calculated, and a negative one means that the step gives out energy. Single points in PySCF, in a triple-zeta basis with diffuse functions (quadruple zeta for CCSD(T)), on ωB97X-D3(BJ) structures, with a shared spin–orbit shift and, unless the value is vertical, zero-point energy. A member may never have been made. Each ion has the lowest form that any start reached. Other isomers weren't searched for, and may lie lower. Thresholds of attachment aren't checked against measurements."], "members": [{"member": "e⁻ + GeHI → GeH + I⁻ (X = H)", "ωB97M-V": -0.23, "PBE0-D3(BJ)": -0.09, "r²SCAN-D4": -0.12, "B2GP-PLYP-D3(BJ)": -0.08, "CCSD(T)": -0.21}, {"member": "e⁻ + GeMeI → GeMe + I⁻ (X = Me)", "ωB97M-V": -0.13, "PBE0-D3(BJ)": -0.02, "r²SCAN-D4": -0.06, "B2GP-PLYP-D3(BJ)": 0.01, "CCSD(T)": -0.11}, {"member": "e⁻ + GeFI → GeF + I⁻ (X = F)", "ωB97M-V": -0.16, "PBE0-D3(BJ)": -0.03, "r²SCAN-D4": -0.04, "B2GP-PLYP-D3(BJ)": -0.01, "CCSD(T)": -0.13}, {"member": "e⁻ + GeClI → GeCl + I⁻ (X = Cl)", "ωB97M-V": -0.28, "PBE0-D3(BJ)": -0.14, "r²SCAN-D4": -0.17, "B2GP-PLYP-D3(BJ)": -0.12, "CCSD(T)": -0.25}, {"member": "e⁻ + GeBrI → GeBr + I⁻ (X = Br)", "ωB97M-V": -0.31, "PBE0-D3(BJ)": -0.17, "r²SCAN-D4": -0.21, "B2GP-PLYP-D3(BJ)": -0.14, "CCSD(T)": -0.29}, {"member": "e⁻ + GeI2 → GeI + I⁻ (X = I)", "ωB97M-V": -0.37, "PBE0-D3(BJ)": -0.23, "r²SCAN-D4": -0.27, "B2GP-PLYP-D3(BJ)": -0.2, "CCSD(T)": -0.35}], "agreement": {"margin": 0.05, "all methods": {"on_each_member's_sign": {"agree": 4, "disagree": 0, "too_close_to_tell": 2}, "on_each_pair's_order": {"agree": 12, "disagree": 0, "too_close_to_tell": 3}}, "PBE0-D3(BJ) against ωB97M-V": {"on_each_member's_sign": {"agree": 4, "disagree": 0, "too_close_to_tell": 2}, "on_each_pair's_order": {"agree": 12, "disagree": 0, "too_close_to_tell": 3}, "mean_difference": 0.133, "mean_absolute_difference_as_percent_of_the_mean_size": 54.1, "mean_absolute_difference_in_changes_between_members_as_percent_of_their_mean_size": 10.6}, "r²SCAN-D4 against ωB97M-V": {"on_each_member's_sign": {"agree": 5, "disagree": 0, "too_close_to_tell": 1}, "on_each_pair's_order": {"agree": 12, "disagree": 0, "too_close_to_tell": 3}, "mean_difference": 0.102, "mean_absolute_difference_as_percent_of_the_mean_size": 41.2, "mean_absolute_difference_in_changes_between_members_as_percent_of_their_mean_size": 17.1}, "B2GP-PLYP-D3(BJ) against ωB97M-V": {"on_each_member's_sign": {"agree": 4, "disagree": 0, "too_close_to_tell": 2}, "on_each_pair's_order": {"agree": 12, "disagree": 0, "too_close_to_tell": 3}, "mean_difference": 0.157, "mean_absolute_difference_as_percent_of_the_mean_size": 63.5, "mean_absolute_difference_in_changes_between_members_as_percent_of_their_mean_size": 12.9}, "CCSD(T) against ωB97M-V": {"on_each_member's_sign": {"agree": 6, "disagree": 0}, "on_each_pair's_order": {"agree": 12, "disagree": 0, "too_close_to_tell": 3}, "mean_difference": 0.0233, "mean_absolute_difference_as_percent_of_the_mean_size": 9.5, "mean_absolute_difference_in_changes_between_members_as_percent_of_their_mean_size": 4.7}}}, {"quantity": "the threshold at 0 K of dissociative ionisation, in eV", "methods_and_checks": ["A threshold is the least energy that an electron has to bring for the parts at rest, with no barrier or resonance calculated, and a negative one means that the step gives out energy. Single points in PySCF, in a triple-zeta basis with diffuse functions (quadruple zeta for CCSD(T)), on ωB97X-D3(BJ) structures, with a shared spin–orbit shift and, unless the value is vertical, zero-point energy. A member may never have been made. Each ion has the lowest form that any start reached. Other isomers weren't searched for, and may lie lower. The check that follows covers only the members that are marked as within it. On 16 measured thresholds of dissociative ionisation (of halomethanes, three hydrides and three carbonyls), ωB97M-V is off by a mean of 0.25 eV (2.1%), which passes the limit of 3% that was set beforehand, as do its trends."], "members": [{"member": "e⁻ + GeHI → GeH⁺ + I + 2 e⁻ (X = H)", "ωB97M-V": 10.38, "PBE0-D3(BJ)": 10.72, "r²SCAN-D4": 10.87, "B2GP-PLYP-D3(BJ)": 10.56, "CCSD(T)": 10.5}, {"member": "e⁻ + GeMeI → GeMe⁺ + I + 2 e⁻ (X = Me)", "ωB97M-V": 9.69, "PBE0-D3(BJ)": 9.97, "r²SCAN-D4": 10.06, "B2GP-PLYP-D3(BJ)": 9.88, "CCSD(T)": 9.83}, {"member": "e⁻ + GeFI → GeF⁺ + I + 2 e⁻ (X = F)", "ωB97M-V": 10.19, "PBE0-D3(BJ)": 10.5, "r²SCAN-D4": 10.6, "B2GP-PLYP-D3(BJ)": 10.37, "CCSD(T)": 10.3}, {"member": "e⁻ + GeClI → GeCl⁺ + I + 2 e⁻ (X = Cl)", "ωB97M-V": 9.96, "PBE0-D3(BJ)": 10.25, "r²SCAN-D4": 10.31, "B2GP-PLYP-D3(BJ)": 10.13, "CCSD(T)": 10.06}, {"member": "e⁻ + GeBrI → GeBr⁺ + I + 2 e⁻ (X = Br)", "ωB97M-V": 9.87, "PBE0-D3(BJ)": 10.14, "r²SCAN-D4": 10.19, "B2GP-PLYP-D3(BJ)": 10.03, "CCSD(T)": 9.96}, {"member": "e⁻ + GeI2 → GeI⁺ + I + 2 e⁻ (X = I)", "ωB97M-V": 9.76, "PBE0-D3(BJ)": 9.99, "r²SCAN-D4": 10.03, "B2GP-PLYP-D3(BJ)": 9.86, "CCSD(T)": 9.77}], "agreement": {"margin": 0.05, "all methods": {"on_each_member's_sign": {"agree": 6, "disagree": 0}, "on_each_pair's_order": {"agree": 14, "disagree": 1}}, "PBE0-D3(BJ) against ωB97M-V": {"on_each_member's_sign": {"agree": 6, "disagree": 0}, "on_each_pair's_order": {"agree": 14, "disagree": 0, "too_close_to_tell": 1}, "mean_difference": 0.287, "mean_absolute_difference_as_percent_of_the_mean_size": 2.9, "mean_absolute_difference_in_changes_between_members_as_percent_of_their_mean_size": 14.1}, "r²SCAN-D4 against ωB97M-V": {"on_each_member's_sign": {"agree": 6, "disagree": 0}, "on_each_pair's_order": {"agree": 14, "disagree": 0, "too_close_to_tell": 1}, "mean_difference": 0.368, "mean_absolute_difference_as_percent_of_the_mean_size": 3.7, "mean_absolute_difference_in_changes_between_members_as_percent_of_their_mean_size": 28.8}, "B2GP-PLYP-D3(BJ) against ωB97M-V": {"on_each_member's_sign": {"agree": 6, "disagree": 0}, "on_each_pair's_order": {"agree": 14, "disagree": 0, "too_close_to_tell": 1}, "mean_difference": 0.163, "mean_absolute_difference_as_percent_of_the_mean_size": 1.6, "mean_absolute_difference_in_changes_between_members_as_percent_of_their_mean_size": 10.8}, "CCSD(T) against ωB97M-V": {"on_each_member's_sign": {"agree": 6, "disagree": 0}, "on_each_pair's_order": {"agree": 14, "disagree": 1}, "mean_difference": 0.095, "mean_absolute_difference_as_percent_of_the_mean_size": 1.0, "mean_absolute_difference_in_changes_between_members_as_percent_of_their_mean_size": 15.5}}}, {"quantity": "the threshold at 0 K of dissociative attachment, with the electron on what remains, in eV", "methods_and_checks": ["A threshold is the least energy that an electron has to bring for the parts at rest, with no barrier or resonance calculated, and a negative one means that the step gives out energy. Single points in PySCF, in a triple-zeta basis with diffuse functions (quadruple zeta for CCSD(T)), on ωB97X-D3(BJ) structures, with a shared spin–orbit shift and, unless the value is vertical, zero-point energy. A member may never have been made. Each ion has the lowest form that any start reached. Other isomers weren't searched for, and may lie lower. Thresholds of attachment aren't checked against measurements."], "members": [{"member": "e⁻ + GeHI → GeH⁻ + I (X = H)", "ωB97M-V": 1.64, "PBE0-D3(BJ)": 1.66, "r²SCAN-D4": 1.53, "B2GP-PLYP-D3(BJ)": 1.75, "CCSD(T)": 1.57}, {"member": "e⁻ + GeMeI → GeMe⁻ + I (X = Me)", "ωB97M-V": 2.08, "PBE0-D3(BJ)": 2.1, "r²SCAN-D4": 1.98, "B2GP-PLYP-D3(BJ)": 2.18, "CCSD(T)": 2.0}, {"member": "e⁻ + GeFI → GeF⁻ + I (X = F)", "ωB97M-V": 1.86, "PBE0-D3(BJ)": 1.89, "r²SCAN-D4": 1.84, "B2GP-PLYP-D3(BJ)": 1.98, "CCSD(T)": 1.84}, {"member": "e⁻ + GeClI → GeCl⁻ + I (X = Cl)", "ωB97M-V": 1.42, "PBE0-D3(BJ)": 1.5, "r²SCAN-D4": 1.44, "B2GP-PLYP-D3(BJ)": 1.56, "CCSD(T)": 1.39}, {"member": "e⁻ + GeBrI → GeBr⁻ + I (X = Br)", "ωB97M-V": 1.3, "PBE0-D3(BJ)": 1.39, "r²SCAN-D4": 1.33, "B2GP-PLYP-D3(BJ)": 1.45, "CCSD(T)": 1.25}, {"member": "e⁻ + GeI2 → GeI⁻ + I (X = I)", "ωB97M-V": 1.1, "PBE0-D3(BJ)": 1.22, "r²SCAN-D4": 1.14, "B2GP-PLYP-D3(BJ)": 1.28, "CCSD(T)": 1.07}], "agreement": {"margin": 0.05, "all methods": {"on_each_member's_sign": {"agree": 6, "disagree": 0}, "on_each_pair's_order": {"agree": 15, "disagree": 0}}, "PBE0-D3(BJ) against ωB97M-V": {"on_each_member's_sign": {"agree": 6, "disagree": 0}, "on_each_pair's_order": {"agree": 15, "disagree": 0}, "mean_difference": 0.06, "mean_absolute_difference_as_percent_of_the_mean_size": 3.8, "mean_absolute_difference_in_changes_between_members_as_percent_of_their_mean_size": 11.2}, "r²SCAN-D4 against ωB97M-V": {"on_each_member's_sign": {"agree": 6, "disagree": 0}, "on_each_pair's_order": {"agree": 15, "disagree": 0}, "mean_difference": -0.0233, "mean_absolute_difference_as_percent_of_the_mean_size": 3.4, "mean_absolute_difference_in_changes_between_members_as_percent_of_their_mean_size": 17.4}, "B2GP-PLYP-D3(BJ) against ωB97M-V": {"on_each_member's_sign": {"agree": 6, "disagree": 0}, "on_each_pair's_order": {"agree": 15, "disagree": 0}, "mean_difference": 0.133, "mean_absolute_difference_as_percent_of_the_mean_size": 8.5, "mean_absolute_difference_in_changes_between_members_as_percent_of_their_mean_size": 7.9}, "CCSD(T) against ωB97M-V": {"on_each_member's_sign": {"agree": 6, "disagree": 0}, "on_each_pair's_order": {"agree": 15, "disagree": 0}, "mean_difference": -0.0467, "mean_absolute_difference_as_percent_of_the_mean_size": 3.0, "mean_absolute_difference_in_changes_between_members_as_percent_of_their_mean_size": 6.5}}}]}